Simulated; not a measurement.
{"formula": "La3Pd5Si", "space_group": "Imma", "property": "orbital make-up of the electronic states", "method": {"name": "r²SCAN, with Löwdin's projections of the states", "program": "our DFT code", "known_error": "In our tests on 61 crystals, our DFT code and VASP agreed within 0.05 eV on a centre and 1 point on a share nine times in ten, but another choice of orbitals often changes a share by 10 to 60% of itself, and typically moves a centre by 0.1 eV, or by 0.3 for an early metal's d and 0.7 for a metal's p."}, "notes": ["Our DFT code projects the states on free atoms' orbitals, made orthogonal by Löwdin's method, and our own script averages over energy, so counts and shares are approximate.", "A shell's centre is the mean energy of the middle 80% of its filled states, over all its element's atoms, and its marks are the means around their 10% and 90% points. Its count includes its share of the bonds, so a formally empty shell has one too.", "Energies are from the Fermi level, and states are counted down to −12 eV, or −17 for La 5d and Si 3p. A shell may have gaps between its marks, so its centre is a mean and needn't be a level. Weight in a distant band can pull a mark far out, and the centre too.", "Densities of states are of both spins, and are converged to about 5%, except beside narrow peaks and in dips. Those at the Fermi level are averaged over about 0.1 eV, so beside a steep edge they take in its tail.", "The rest of the states lies in shells that aren't named, such as most elements' outer s, or in no orbital, as between the atoms. Most metals' empty p shells aren't projected on, so their neighbours' counts and shares take in part of that weight.", "The d shell of La is wide enough to take in part of the neighbours' states, so its weight in the filled states and at the Fermi level can be too high.", "The f shell of La is empty in the free atom, so its count is mixed in from other states, and its weight in the filled states and at the Fermi level depends much on the projection."], "structure": {"cell": {"a": 7.476, "b": 13.204, "c": 7.683}, "sites": [["La", "4e", 0, 0.25, 0.6321], ["La", "8h", 0, 0.0489, 0.2693], ["Pd", "4c", 0.25, 0.25, 0.25], ["Pd", "16j", 0.1975, 0.1082, 0.9373], ["Si", "4e", 0, 0.25, 0.0378]], "relaxed_in": "r²SCAN", "starting_structure": "a calculated one from the Materials Project"}, "values": {"filled_shells": {"La 5d": {"electrons_per_atom": 2.1, "centre_eV": -2.39, "lower_mark_eV": -4.7, "upper_mark_eV": -0.3}, "La 4f": {"electrons_per_atom": 0.2, "centre_eV": -2.27, "lower_mark_eV": -4.1, "upper_mark_eV": -0.3}, "Pd 4d": {"electrons_per_atom": 9.2, "centre_eV": -3.2, "lower_mark_eV": -4.3, "upper_mark_eV": -2.0}, "Si 3p": {"electrons_per_atom": 2.9, "centre_eV": -3.37, "lower_mark_eV": -5.3, "upper_mark_eV": -0.4}}, "states_at_the_fermi_level_per_eV_per_atom": 0.47, "mean_states_per_eV_per_atom_in_ranges_from_the_fermi_level": {"−1.5 to 0 eV": 0.52, "−0.3 to 0 eV": 0.52, "0 to 0.3 eV": 0.43, "0 to 1.5 eV": 0.61}, "shares_at_the_fermi_level_percent": {"La 5d": 44, "Pd 4d": 18, "Si 3p": 11, "La 4f": 4, "the rest": 23}, "states_at_the_fermi_level_per_eV_per_atom_of_its_element": {"La 5d": 0.63, "La 4f": 0.059, "Pd 4d": 0.15, "Si 3p": 0.46}}, "ground_state": {"method": "r²SCAN", "program": "our DFT code", "energy_above_hull_meV_per_atom": 0, "magnetic_order": "none"}, "notes_on_the_results": {"notes": ["Within 1.5 eV of the Fermi level the density of states, per eV and atom and averaged over about 0.1 eV, is highest (0.81) at +1.20 eV. Within 1.5 eV of the Fermi level it is lowest (0.41) at +0.20 eV."]}, "run_times": {"this_property": ["Our DFT code, r²SCAN single point with density of states (18 atoms, 6×6×6 k-mesh, 10×10×10 k-mesh for the density of states): 63 s on 16 vCPUs (AMD EPYC)."]}}